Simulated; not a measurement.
{"formula": "ScP3O9", "space_group": "Cc", "property": "vacancy", "of": {"defect": "O vacancy", "charge": 0}, "method": {"name": "r²SCAN supercell, relaxed in a fixed cell", "program": "dft", "known_error": "In 25 pure metals the vacancy's energy was 0.3 eV from the measured one on average and up to 1.1 eV off, and O's in twelve oxides 0.8 eV and up to 1.9; no alloy or metallic compound was checked, and of magnetic compounds only two oxides, whose O vacancies were 0.3 and 0.9 eV too high."}, "notes": ["Only the neutral defect was calculated, though in a crystal with a gap a charged one may cost less.", "An element's sites are numbered in the order in which the structure lists them.", "The remaining notes are on the crystal's structure and ground state.", "The gap in r²SCAN is typically 20 to 30% too narrow, by our tests."], "caution": "Some of these results are doubtful; see the notes after them.", "structure": {"cell": {"a": 13.586, "b": 19.591, "c": 9.725, "beta": 127.08}, "sites": [["Sc", "4a", 0, 0.0776, 0], ["Sc", "4a", 0.0018, 0.4105, 0.0005], ["Sc", "4a", 0.4828, 0.2566, 0.9633], ["P", "4a", 0.1369, 0.1952, 0.3073], ["P", "4a", 0.1372, 0.1364, 0.8193], ["P", "4a", 0.1474, 0.4715, 0.8343], ["P", "4a", 0.2252, 0.3585, 0.7035], ["P", "4a", 0.2547, 0.3102, 0.2576], ["P", "4a", 0.2642, 0.0246, 0.776], ["P", "4a", 0.3432, 0.1371, 0.6508], ["P", "4a", 0.349, 0.1998, 0.1482], ["P", "4a", 0.3552, 0.469, 0.6674], ["O", "4a", 0.0312, 0.2185, 0.3036], ["O", "4a", 0.0449, 0.1048, 0.8358], ["O", "4a", 0.0551, 0.4612, 0.8678], ["O", "4a", 0.0905, 0.1692, 0.6523], ["O", "4a", 0.1068, 0.161, 0.1493], ["O", "4a", 0.1253, 0.4724, 0.2157], ["O", "4a", 0.1305, 0.3108, 0.57], ["O", "4a", 0.1342, 0.3329, 0.0977], ["O", "4a", 0.1459, 0.0072, 0.133], ["O", "4a", 0.1607, 0.4009, 0.7679], ["O", "4a", 0.2161, 0.1443, 0.4644], ["O", "4a", 0.2159, 0.1906, 0.9692], ["O", "4a", 0.2326, 0.2558, 0.3594], ["O", "4a", 0.2414, 0.0819, 0.8702], ["O", "4a", 0.2517, 0.4121, 0.6056], ["O", "4a", 0.281, 0.4775, 0.0143], ["O", "4a", 0.3237, 0.0637, 0.6995], ["O", "4a", 0.3301, 0.2707, 0.2066], ["O", "4a", 0.3407, 0.3626, 0.3836], ["O", "4a", 0.3435, 0.3301, 0.8555], ["O", "4a", 0.3534, 0.1892, 0.7702], ["O", "4a", 0.3619, 0.02, 0.4164], ["O", "4a", 0.3753, 0.1457, 0.2737], ["O", "4a", 0.3881, 0.4996, 0.3296], ["O", "4a", 0.4423, 0.2114, 0.1171], ["O", "4a", 0.4462, 0.1334, 0.6371], ["O", "4a", 0.4595, 0.4425, 0.6715]], "relaxed_in": "r²SCAN", "starting_structure": "a calculated one from the Materials Project"}, "values": {"formation_energy_with_its_atom_put_in_its_element_eV": null, "element_as": null, "change_of_net_moment_muB": null}, "ground_state": {"method": "r²SCAN", "program": "dft", "energy_above_hull_meV_per_atom": 0, "magnetic_order": "none"}, "notes_on_the_results": {"notes": ["Its energy isn't settled. Of the 36 atoms over 5.1 Å away, it moves 3 by more than the 0.5 Å that is allowed. The largest such move is O's 0.78 Å, so the supercell may be too small for it, or the crystal unstable. In a supercell of 78 atoms that repeats every 9.7 Å, the calculation gave 3.85 eV for the vacancy on O14, against O₂ molecules. A lone vacancy's energy in this crystal may be very different, so nothing here counts as a value. A learned potential (PET-OMat) gave DFT its first guess."]}, "run_times": {"this_property": ["The learned potential PET-OMat, relaxations of a supercell with a vacancy (77 atoms, 27 defect positions): 13 min on 16 vCPUs (AMD EPYC).", "r²SCAN relaxation in a fixed cell, 47 runs (6 k-points): from 18 s (77 atoms, 7 steps) to 97 s (77 atoms, 13 steps) on 16 vCPUs (AMD EPYC), summing to 24 min.", "r²SCAN single point, 124 runs: from 8 s (77 atoms, 6 k-points) to 47 s (77 atoms, 6 k-points, spin-polarised) on 16 vCPUs (AMD EPYC), summing to 44 min.", "Together these used 22 vCPU-hours.", "Its runs, timed or not, include those on the perfect crystal, but not any shared ones behind its element's energy."]}}